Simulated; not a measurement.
{"formula": "TmPt2", "space_group": "Fd-3m", "property": "a structure, formation energy and energy above competing phases from up to four learned potentials", "method": {"name": "a look by learned potentials, starting from the crystal as relaxed in r²SCAN", "program": "UPET 0.3.1; MACE 0.3.16; ASE 3.30", "run_in": "the learned potential PET-OMat", "as_run": ["Learned potentials relaxed the crystal again, with its symmetry kept, so the structure and all values here come from their relaxations and not from DFT's. They give no moments and no gap. This is PET-OMat's structure."], "in_general": "Up to four learned potentials, and not DFT, relax the crystal, its elements and its likeliest competing phases: PET-MAD 1.6 and PET-OMATPES, which learned r²SCAN, and PET-OMat and MACE-MPA-0, which learned PBE. The first that suits it gives the values. None has dispersion or tells magnetic orders apart. For nine in ten dense, nonmagnetic crystals, volume was within 1% of r²SCAN's, and energy above competing phases within 25 meV per atom. ASE relaxes each structure, and our own scripts compare their energies. A gas is taken as a solid, with a fixed correction to r²SCAN's gas in the potentials that learned that functional.", "caveats": ["PET-OMat learned PBE, so this tool's usual accuracy against r²SCAN doesn't hold here. In our tests its volumes were typically 2% larger than r²SCAN's, and its formation energies up to 0.3 eV per atom higher, though most of that cancelled in the energy above competing phases.", "Our PAW files hold the 4f electrons of Tm in the core, as those of a trivalent ion, so its 4f moments and levels are left out unless a method treats that shell by name."]}, "notes": ["potential | learned from | space group | volume (Å³ per atom) | formation energy (eV per atom) | height above the lowest mixture (meV per atom)", "PET-MAD is left out, since it didn't learn Tm soundly. PET-OMATPES is left out, since it learned Tm with 4f in the valence, where our DFT holds it in the core.", "PET-OMat learned PBE, so this tool's usual accuracy against r²SCAN doesn't hold here. In our tests its volumes were typically 2% larger than r²SCAN's, and its formation energies up to 0.3 eV per atom higher, though most of that cancelled in the energy above competing phases.", "Fixed settings of the potentials' relaxations of a crystal and its competing phases, unless a run says otherwise: BFGS moves the atoms and the cell together, in steps of up to 0.15 Å, until the forces are under 0.003 eV/Å or ten energies in a row lie within 0.04 meV per atom. It stops after 300 steps, or fewer in a cell of over 20 atoms, and has then settled only if its energy moved by under 2 meV per atom in the last fifth of those steps."], "values": {"volume_in_a_learned_potential_at_its_own_relaxed_structure_in_Å³_per_atom": 18.57, "formation_energy_in_a_learned_potential_at_its_own_relaxed_structures_in_eV_per_atom": -1.119, "energy_above_competing_phases_in_a_learned_potential_at_its_own_relaxed_structures_in_meV_per_atom": 51}, "structure": {"origin_choice": 2, "cell": {"a": 7.585}, "sites": [["Tm", "8a", 0.125, 0.125, 0.125], ["Pt", "16d", 0.5, 0.5, 0.5]], "relaxed_in": "r²SCAN", "starting_structure": "a measured one from the Crystallography Open Database"}, "notes_on_the_results": {"notes": ["Learned potentials relaxed the crystal again, with its symmetry kept, so the structure and all values here come from their relaxations and not from DFT's. They give no moments and no gap. This is PET-OMat's structure.", "Relaxed TmPt₂: space group Fd-3m, 6 atoms in the primitive cell, 18.57 Å³ per atom, 16.67 g/cm³", "{\"group\": \"Fd-3m\", \"origin\": 2, \"cell\": {\"a\": 7.638}, \"sites\": [[\"Tm\", \"8a\", 0.125, 0.125, 0.125], [\"Pt\", \"16d\", 0.5, 0.5, 0.5]]}", "Neighbours: Tm has 12 Pt at 3.17 Å and 4 Tm at 3.31 Å. Pt has 6 Pt at 2.70 Å and 6 Tm at 3.17 Å [icosahedron].", "PET-OMat | PBE | Fd-3m | 18.57 | −1.119 | 51", "MACE-MPA-0 | PBE | Fd-3m | 18.56 | −1.127 | 51", "Each potential's energies are on its own scale. It relaxed the elements too, and the listed phases that were likeliest to compete: 3 compounds of other formulas. In PET-OMat the energy above these competing phases is 51 meV per atom, which is the height above the mixture.", "In each potential, the lowest mixture is 67% Tm₃Pt₅ (from Alexandria, space group Cmcm) and 33% TmPt₃ (from the Materials Project, space group Pm-3m), by atoms.", "Relaxing the crystal took 3 steps in PET-OMat and 3 steps in MACE-MPA-0."]}, "run_times": {"this_calculation": ["The learned potentials MACE-MPA-0 and PET-OMat, relaxation in each, 7 runs: from 9 s (2 atoms) to 17 s (16 atoms) on 4 vCPUs, summing to 81 s.", "The learned potentials MACE-MPA-0, PET-MAD, PET-OMat and PET-OMATPES, relaxation in each (1 atom): 28 s on 4 vCPUs (AMD EPYC).", "Together these used 7.3 vCPU-minutes."]}}